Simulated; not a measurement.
{"formula": "Ra2GdCu2CoO7", "space_group": "Pmmm", "property": "Mössbauer parameters", "of": {"nucleus": "155Gd"}, "method": {"name": "r²SCAN", "program": "dft", "known_error": "In our tests its isomer shifts missed 17 measured ones by 0.02 mm/s on average, of a range of 0.7."}, "notes": ["The parameters are for atoms at rest. Velocities are for the γ ray of 86.5 keV. They are calculated without the U, on the structure and in the magnetic order that r²SCAN+U gave. The coupling is eQVzz, for the ground level's tabulated quadrupole moment Q of +1270 mb (Stone, IAEA, INDC(NDS)-0833, 2021).", "The isomer shift is against a source in SmPd₃, from the density at the nucleus by a straight line that is fitted to the measured shifts of 17 sites. Thirteen of those sites are in closely related silicides, and none is in an oxide. In our tests on three metals, Vzz was 0.4 to 1.6 times the measured one.", "Spin–orbit coupling is left out, which can move the gradients at and beside Gd. In our tests it moved some heavy elements' by next to nothing, and Bi's in Bi₂Se₃ by over half.", "The gradients are those of the magnetic state, whose order, uneven filling of the orbitals or slight distortion can give a site a gradient or an asymmetry that the structure's symmetry forbids.", "The remaining notes are on the crystal's structure and ground state.", "Nearly all the compounds of Ra from which the hull is built are copies of like elements' compounds, so a missing competing phase is likelier than usual.", "In our tests on ten oxides and oxychlorides of divalent Cu, the gap in r²SCAN with a U missed measured ones by 0.4 eV on average, and was from 1.0 too narrow to 0.4 too wide.", "r²SCAN+U can choose the wrong magnetic order, or give one to a crystal that really has none.", "Where Cu is beyond divalent, the gap and the moments can be false: r²SCAN with a U gave both to LaCuO₃, whose films are paramagnetic metals (Wang et al., arXiv:2504.07369, 2025)."], "caution": "Some of these results are doubtful; see the notes after them.", "structure": {"cell": {"a": 3.91, "b": 3.899, "c": 12.062}, "sites": [["Ra", "2q", 0, 0, 0.313], ["Gd", "1a", 0, 0, 0], ["Cu", "2t", 0.5, 0.5, 0.1347], ["Co", "1h", 0.5, 0.5, 0.5], ["O", "1d", 0.5, 0, 0.5], ["O", "2r", 0, 0.5, 0.121], ["O", "2s", 0.5, 0, 0.1199], ["O", "2t", 0.5, 0.5, 0.3514]], "relaxed_in": "r²SCAN+U (U = 3 eV on Cu and 2.3 eV on Co)", "starting_structure": "a guess, made by putting other elements into another crystal's structure, with its cell estimated from like compounds, by learned potentials and a fit to DFT's volumes"}, "values": {"sites": {"Gd": {"isomer_shift_mm_per_s": 0.55, "quadrupole_coupling_mm_per_s": -1.93, "Vzz_1e21_V_per_m2": -4.38, "asymmetry": 0.32, "Vzz_axis": "along c"}}}, "ground_state": {"method": "r²SCAN+U", "program": "dft", "energy_above_hull_meV_per_atom": 30, "magnetic_order": "antiferromagnetic"}, "notes_on_the_results": {"notes": ["No hyperfine field is given, since in our tests at Eu and Gd its contact part was 3 to 8 times the whole measured field.", "By the DFT code in r²SCAN the crystal is a metal, with moments of up to 6.89 μB, so these values are of another state than the DFT code's in r²SCAN+U.", "The remaining notes are on the crystal's structure and ground state.", "The electrons with a U may settle in several states, and this is the lowest that a search found in this cell."]}, "run_times": {"this_property": ["r²SCAN single point, with its SCF unconverged (26 atoms, 24 k-points, spin-polarised): 19 min on 4 vCPUs (Intel Xeon).", "r²SCAN single point, 2 runs (26 atoms, spin-polarised): 14 min (243 k-points) and 26 min (24 k-points) on 16 vCPUs (Intel Xeon).", "r²SCAN single point with electric field gradients, with its SCF unconverged, 2 runs (26 atoms, spin-polarised): 27 min (144 k-points) and 47 min (300 k-points) on 16 vCPUs (Intel Xeon).", "r²SCAN single point with electric field gradients (26 atoms, 300 k-points, spin-polarised): 18 min on 16 vCPUs (Intel Xeon).", "r²SCAN single point with electric field gradients (26 atoms, 144 k-points, spin-polarised): 13 min on 32 vCPUs (Intel Xeon).", "Together these used 43 vCPU-hours."]}}